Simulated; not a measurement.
{"formula": "FrSrAt3", "space_group": "Cmcm", "property": "electric field gradients and quadrupole couplings", "method": {"name": "r²SCAN+rVV10", "program": "dft", "known_error": "In our tests on 74 crystals, 83 quadrupole couplings of various elements lay typically 10% from the measured ones, and within 25% four times in five, though small ones can be far off."}, "notes": ["The gradients are for atoms at rest. Vzz is the tensor's principal value of largest size. A coupling is the size of eQVzz/h, for the isotope's tabulated quadrupole moment Q (Stone, IAEA, INDC(NDS)-0833, 2021). A site's number counts its element's sites in the structure's order.", "Spin–orbit coupling is left out, which can move the gradients at and beside At. In our tests it moved some heavy elements' by next to nothing, and Bi's in Bi₂Se₃ by over half.", "We haven't compared a gradient at Fr, At1 and At2 with measurement, so the known error doesn't cover it.", "The remaining notes are on the crystal's structure and ground state.", "Nearly all the compounds of At and Fr from which the hull is built are copies of like elements' compounds, so a missing competing phase is likelier than usual.", "Spin–orbit coupling, left out unless a result names it, is strong in At. In our r²SCAN tests it raised four astatides' formation energies by 0.2 eV per At atom, lowered KAtF₄'s by as much, and narrowed the astatides' gaps by up to 0.9 eV.", "The gap in r²SCAN+rVV10 is typically 20 to 30% too narrow, by our tests.", "With spin–orbit coupling a gap in r²SCAN+rVV10 is usually too narrow, so it needn't be nearer the real one than the gap without."], "caution": "Some of these results are doubtful; see the notes after them.", "values": {"sites": {"Fr": {"Vzz_1e21_V_per_m2": 6.09, "asymmetry": 0.27}, "Sr": {"Vzz_1e21_V_per_m2": 0.82, "asymmetry": 0.8, "Vzz_axis": "at 80° to its shortest bond (to At)", "isotope": "87Sr", "quadrupole_coupling_size_MHz": 6.08, "highest_NQR_line_MHz": 0.958}, "At1": {"Vzz_1e21_V_per_m2": -24.9, "asymmetry": 0.99}, "At2": {"Vzz_1e21_V_per_m2": -17.9, "asymmetry": 0.44}}}, "structure": {"cell": {"a": 4.918, "b": 15.995, "c": 12.89}, "sites": [["Fr", "4c", 0, 0.2504, 0.25], ["Sr", "4a", 0, 0, 0], ["At", "4c", 0, 0.9481, 0.25], ["At", "8f", 0, 0.3593, 0.5422]], "relaxed_in": "r²SCAN+rVV10", "starting_structure": "a guess, made by putting other elements into another crystal's structure, with its cell estimated from like compounds, by learned potentials and a fit to DFT's volumes"}, "ground_state": {"method": "r²SCAN+rVV10", "program": "dft", "energy_above_hull_meV_per_atom": 0, "magnetic_order": "none"}, "notes_on_the_results": {"notes": ["Where the asymmetry is near 1, Vzz's sign and axis say little."]}, "run_times": {"this_property": ["r²SCAN+rVV10 single point with electric field gradients (10 atoms, 96 k-points): 61 s on 4 vCPUs (Intel Xeon)."]}}